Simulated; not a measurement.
{"material": "amorphous Ca₂La₂O₅ on GaN", "family": "amorphous insulators on GaN and silicon carbide", "design": {"channel": "GaN", "host": "La", "guest": "Ca", "share": 0.5, "nitrogen": 0}, "what": "one periodic stack of amorphous Ca₂La₂O₅ and GaN(0001), with two interfaces", "formula": "Ca24Ga120La24H18N120O69", "method": "Quenched from the melt with the learned potential PET-MAD, and partly relaxed in r²SCAN with the channel's inner planes held. The barriers use this stack's line-up, HSE06 edges for the channel, and dielectric-dependent PBE0 edges for the vibrating glass. The channel is two mirrored halves, whose backs are capped with hydrogen and face each other across a gap.", "check_against_measurements": {"summary": "Barriers for holes were compared with 18 photoemission values from three groups, mostly of simple oxides on GaN. A change of insulator within one group's values was 0.63 eV off, against 1.03 eV for predicting no change, but among the metal oxides alone it was hardly better than predicting no change. Barriers for electrons failed the same check (1.6 eV off, no better than no change), and oxynitrides, the interface's own dipole and the other properties are unchecked.", "properties": {"barrier for holes": {"bar": "missed, with an error in a change of 0.63 eV, where 0.5 was allowed and predicting no change gives 1.03", "least_change_taken_as_resolved": "0.65 eV"}}, "failed": {"barrier for electrons": "an error in a change of 1.63 eV, against a bar of 0.50 and 1.60 for predicting no change"}}, "known_limit": "Against 12 measured cases on GaN and SiC, ten of this method's conduction edges were within about 0.8 eV, as often high as low. MgO's was about 3 eV too low, and that of an oxide of Al and Ti 1.5 eV too high. So a change in the barrier for electrons between insulators was no better than predicting none.", "caveats": ["By our own rule, a cell is partly crystallised if its cations' strongest Bragg peak is over half a perfect crystal's. Glassy ones have 0.15 to 0.4 of it, and some lie between.", "The hybrid's gaps of these glasses can miss those of real films by about 2 eV either way. Silica's is 9.9 eV against a measured 8.9 (Afanas'ev and Stesmans, 2000), and MgO's barriers on GaN are 2.3 eV for holes and 0.1 for electrons, against a measured 1.2 and 2.8 (Supardan and colleagues, 2019)."], "against_photoemission": "This very pair wasn't compared. In the check's La₂O₃ on GaN, the barrier for holes is 0.97 eV below one group's measured value. This design may miss by another amount.", "quench_ps": 13.8, "partly_crystallised": false, "strongest_bragg_peak_of_the_cations": 0.446, "barriers_ev": {"electrons": 1.337, "holes": 0.565}, "r2scan_gap_at_one_k_point_ev": 1.558, "largest_force_left_ev_angstrom": 0.182, "structure_from_learned_potential": {"lattice_angstrom": [[9.567, 5.524, 0.0], [-9.567, 5.524, 0.0], [0.0, 0.0, 51.629]], "sites_fractional": [["Ga", 0.9931, 0.5155, 0.5421], ["Ga", 0.1885, 0.8429, 0.545], ["Ga", 0.9898, 0.9813, 0.5441], ["Ga", 0.1669, 0.3339, 0.5381], ["Ga", 0.3254, 0.6513, 0.5462], ["Ga", 0.3301, 0.1795, 0.5454], ["Ga", 0.5214, 0.5073, 0.5452], ["Ga", 0.6648, 0.8463, 0.5441], ["Ga", 0.5024, 0.9977, 0.5392], ["Ga", 0.6562, 0.3144, 0.5436], ["Ga", 0.8473, 0.6616, 0.5434], ["Ga", 0.8527, 0.174, 0.5448], ["N", 0.1711, 0.6693, 0.5315], ["N", 0.343, 0.0157, 0.5312], ["N", 0.1555, 0.1592, 0.5314], ["N", 0.3436, 0.4962, 0.5318], ["N", 0.488, 0.8227, 0.531], ["N", 0.5008, 0.334, 0.5313], ["N", 0.682, 0.6808, 0.5328], ["N", 0.8366, 0.0021, 0.5308], ["N", 0.676, 0.1592, 0.5309], ["N", 0.8171, 0.4859, 0.5292], ["N", 0.0126, 0.8284, 0.5311], ["N", 0.0069, 0.3499, 0.5306], ["Ga", 0.168, 0.6675, 0.4935], ["Ga", 0.3333, 0.002, 0.493], ["Ga", 0.1653, 0.164, 0.4929], ["Ga", 0.3366, 0.5014, 0.4931], ["Ga", 0.4984, 0.8308, 0.4928], ["Ga", 0.5, 0.3336, 0.4935], ["Ga", 0.6691, 0.6689, 0.494], ["Ga", 0.8338, 0.0004, 0.4933], ["Ga", 0.6689, 0.167, 0.4928], ["Ga", 0.8308, 0.4982, 0.4922], ["Ga", 0.0017, 0.8325, 0.4933], ["Ga", 0.9993, 0.3352, 0.4925], ["N", 0.0, 0.5, 0.4807], ["N", 0.1667, 0.8333, 0.4807], ["N", 0.0, 0.0, 0.4807], ["N", 0.1667, 0.3333, 0.4807], ["N", 0.3333, 0.6667, 0.4807], ["N", 0.3333, 0.1667, 0.4807], ["N", 0.5, 0.5, 0.4807], ["N", 0.6667, 0.8333, 0.4807], ["N", 0.5, 0.0, 0.4807], ["N", 0.6667, 0.3333, 0.4807], ["N", 0.8333, 0.6667, 0.4807], ["N", 0.8333, 0.1667, 0.4807], ["Ga", 0.0, 0.5, 0.4428], ["Ga", 0.1667, 0.8333, 0.4428], ["Ga", 0.0, 0.0, 0.4428], ["Ga", 0.1667, 0.3333, 0.4428], ["Ga", 0.3333, 0.6667, 0.4428], ["Ga", 0.3333, 0.1667, 0.4428], ["Ga", 0.5, 0.5, 0.4428], ["Ga", 0.6667, 0.8333, 0.4428], ["Ga", 0.5, 0.0, 0.4428], ["Ga", 0.6667, 0.3333, 0.4428], ["Ga", 0.8333, 0.6667, 0.4428], ["Ga", 0.8333, 0.1667, 0.4428], ["N", 0.1667, 0.6667, 0.4304], ["N", 0.3333, 1.0, 0.4304], ["N", 0.1667, 0.1667, 0.4304], ["N", 0.3333, 0.5, 0.4304], ["N", 0.5, 0.8333, 0.4304], ["N", 0.5, 0.3333, 0.4304], ["N", 0.6667, 0.6667, 0.4304], ["N", 0.8333, 1.0, 0.4304], ["N", 0.6667, 0.1667, 0.4304], ["N", 0.8333, 0.5, 0.4304], ["N", 0.0, 0.8333, 0.4304], ["N", 1.0, 0.3333, 0.4304], ["Ga", 0.1667, 0.6667, 0.3925], ["Ga", 0.3333, 1.0, 0.3925], ["Ga", 0.1667, 0.1667, 0.3925], ["Ga", 0.3333, 0.5, 0.3925], ["Ga", 0.5, 0.8333, 0.3925], ["Ga", 0.5, 0.3333, 0.3925], ["Ga", 0.6667, 0.6667, 0.3925], ["Ga", 0.8333, 1.0, 0.3925], ["Ga", 0.6667, 0.1667, 0.3925], ["Ga", 0.8333, 0.5, 0.3925], ["Ga", 0.0, 0.8333, 0.3925], ["Ga", 1.0, 0.3333, 0.3925], ["N", 0.0, 0.5, 0.3801], ["N", 0.1667, 0.8333, 0.3801], ["N", 0.0, 0.0, 0.3801], ["N", 0.1667, 0.3333, 0.3801], ["N", 0.3333, 0.6667, 0.3801], ["N", 0.3333, 0.1667, 0.3801], ["N", 0.5, 0.5, 0.3801], ["N", 0.6667, 0.8333, 0.3801], ["N", 0.5, 0.0, 0.3801], ["N", 0.6667, 0.3333, 0.3801], ["N", 0.8333, 0.6667, 0.3801], ["N", 0.8333, 0.1667, 0.3801], ["Ga", 0.0, 0.5, 0.3422], ["Ga", 0.1667, 0.8333, 0.3422], ["Ga", 0.0, 0.0, 0.3422], ["Ga", 0.1667, 0.3333, 0.3422], ["Ga", 0.3333, 0.6667, 0.3422], ["Ga", 0.3333, 0.1667, 0.3422], ["Ga", 0.5, 0.5, 0.3422], ["Ga", 0.6667, 0.8333, 0.3422], ["Ga", 0.5, 0.0, 0.3422], ["Ga", 0.6667, 0.3333, 0.3422], ["Ga", 0.8333, 0.6667, 0.3422], ["Ga", 0.8333, 0.1667, 0.3422], ["N", 0.1667, 0.6667, 0.3298], ["N", 0.3333, 1.0, 0.3298], ["N", 0.1667, 0.1667, 0.3298], ["N", 0.3333, 0.5, 0.3298], ["N", 0.5, 0.8333, 0.3298], ["N", 0.5, 0.3333, 0.3298], ["N", 0.6667, 0.6667, 0.3298], ["N", 0.8333, 1.0, 0.3298], ["N", 0.6667, 0.1667, 0.3298], ["N", 0.8333, 0.5, 0.3298], ["N", 0.0, 0.8333, 0.3298], ["N", 1.0, 0.3333, 0.3298], ["H", 0.3333, 1.0, 0.3101], ["H", 0.1667, 0.1667, 0.3101], ["H", 0.3333, 0.5, 0.3101], ["H", 0.5, 0.8333, 0.3101], ["H", 0.6667, 0.6667, 0.3101], ["H", 0.6667, 0.1667, 0.3101], ["H", 0.8333, 0.5, 0.3101], ["H", 0.0, 0.8333, 0.3101], ["H", 1.0, 0.3333, 0.3101], ["Ga", 0.0062, 0.5033, 0.9995], ["Ga", 0.1549, 0.8312, 0.9971], ["Ga", 0.0041, 0.0051, 0.9995], ["Ga", 0.1623, 0.3267, 0.9975], ["Ga", 0.3368, 0.6682, 0.9982], ["Ga", 0.3378, 0.1683, 0.9985], ["Ga", 0.4987, 0.499, 0.0062], ["Ga", 0.6714, 0.8397, 0.998], ["Ga", 0.4899, 0.9918, 0.997], ["Ga", 0.6736, 0.3315, 0.9988], ["Ga", 0.8282, 0.6602, 0.0], ["Ga", 0.8296, 0.1663, 0.0092], ["N", 0.1706, 0.6713, 0.0114], ["N", 0.3277, 0.9964, 0.011], ["N", 0.1714, 0.1687, 0.0121], ["N", 0.3281, 0.4951, 0.0117], ["N", 0.5034, 0.8349, 0.0114], ["N", 0.5076, 0.3351, 0.0122], ["N", 0.6646, 0.6697, 0.0121], ["N", 0.8359, 0.0013, 0.0133], ["N", 0.6574, 0.1589, 0.0126], ["N", 0.8364, 0.4982, 0.0124], ["N", 0.9914, 0.832, 0.0122], ["N", 0.0007, 0.3333, 0.0127], ["Ga", 0.1678, 0.6687, 0.0494], ["Ga", 0.3319, 0.9986, 0.0491], ["Ga", 0.1677, 0.1671, 0.0498], ["Ga", 0.3309, 0.4997, 0.0504], ["Ga", 0.5006, 0.834, 0.0493], ["Ga", 0.5006, 0.3316, 0.0506], ["Ga", 0.6683, 0.6689, 0.0506], ["Ga", 0.8339, 0.9973, 0.0513], ["Ga", 0.662, 0.1651, 0.051], ["Ga", 0.834, 0.4998, 0.0501], ["Ga", 1.0, 0.8333, 0.0498], ["Ga", 0.0031, 0.3363, 0.0511], ["N", 0.0, 0.5, 0.0627], ["N", 0.1667, 0.8333, 0.0627], ["N", 0.0, 0.0, 0.0627], ["N", 0.1667, 0.3333, 0.0627], ["N", 0.3333, 0.6667, 0.0627], ["N", 0.3333, 0.1667, 0.0627], ["N", 0.5, 0.5, 0.0627], ["N", 0.6667, 0.8333, 0.0627], ["N", 0.5, 0.0, 0.0627], ["N", 0.6667, 0.3333, 0.0627], ["N", 0.8333, 0.6667, 0.0627], ["N", 0.8333, 0.1667, 0.0627], ["Ga", 0.0, 0.5, 0.1006], ["Ga", 0.1667, 0.8333, 0.1006], ["Ga", 0.0, 0.0, 0.1006], ["Ga", 0.1667, 0.3333, 0.1006], ["Ga", 0.3333, 0.6667, 0.1006], ["Ga", 0.3333, 0.1667, 0.1006], ["Ga", 0.5, 0.5, 0.1006], ["Ga", 0.6667, 0.8333, 0.1006], ["Ga", 0.5, 0.0, 0.1006], ["Ga", 0.6667, 0.3333, 0.1006], ["Ga", 0.8333, 0.6667, 0.1006], ["Ga", 0.8333, 0.1667, 0.1006], ["N", 0.1667, 0.6667, 0.113], ["N", 0.3333, 1.0, 0.113], ["N", 0.1667, 0.1667, 0.113], ["N", 0.3333, 0.5, 0.113], ["N", 0.5, 0.8333, 0.113], ["N", 0.5, 0.3333, 0.113], ["N", 0.6667, 0.6667, 0.113], ["N", 0.8333, 1.0, 0.113], ["N", 0.6667, 0.1667, 0.113], ["N", 0.8333, 0.5, 0.113], ["N", 0.0, 0.8333, 0.113], ["N", 1.0, 0.3333, 0.113], ["Ga", 0.1667, 0.6667, 0.1509], ["Ga", 0.3333, 1.0, 0.1509], ["Ga", 0.1667, 0.1667, 0.1509], ["Ga", 0.3333, 0.5, 0.1509], ["Ga", 0.5, 0.8333, 0.1509], ["Ga", 0.5, 0.3333, 0.1509], ["Ga", 0.6667, 0.6667, 0.1509], ["Ga", 0.8333, 1.0, 0.1509], ["Ga", 0.6667, 0.1667, 0.1509], ["Ga", 0.8333, 0.5, 0.1509], ["Ga", 0.0, 0.8333, 0.1509], ["Ga", 1.0, 0.3333, 0.1509], ["N", 0.0, 0.5, 0.1633], ["N", 0.1667, 0.8333, 0.1633], ["N", 0.0, 0.0, 0.1633], ["N", 0.1667, 0.3333, 0.1633], ["N", 0.3333, 0.6667, 0.1633], ["N", 0.3333, 0.1667, 0.1633], ["N", 0.5, 0.5, 0.1633], ["N", 0.6667, 0.8333, 0.1633], ["N", 0.5, 0.0, 0.1633], ["N", 0.6667, 0.3333, 0.1633], ["N", 0.8333, 0.6667, 0.1633], ["N", 0.8333, 0.1667, 0.1633], ["Ga", 0.0, 0.5, 0.2012], ["Ga", 0.1667, 0.8333, 0.2012], ["Ga", 0.0, 0.0, 0.2012], ["Ga", 0.1667, 0.3333, 0.2012], ["Ga", 0.3333, 0.6667, 0.2012], ["Ga", 0.3333, 0.1667, 0.2012], ["Ga", 0.5, 0.5, 0.2012], ["Ga", 0.6667, 0.8333, 0.2012], ["Ga", 0.5, 0.0, 0.2012], ["Ga", 0.6667, 0.3333, 0.2012], ["Ga", 0.8333, 0.6667, 0.2012], ["Ga", 0.8333, 0.1667, 0.2012], ["N", 0.1667, 0.6667, 0.2136], ["N", 0.3333, 1.0, 0.2136], ["N", 0.1667, 0.1667, 0.2136], ["N", 0.3333, 0.5, 0.2136], ["N", 0.5, 0.8333, 0.2136], ["N", 0.5, 0.3333, 0.2136], ["N", 0.6667, 0.6667, 0.2136], ["N", 0.8333, 1.0, 0.2136], ["N", 0.6667, 0.1667, 0.2136], ["N", 0.8333, 0.5, 0.2136], ["N", 0.0, 0.8333, 0.2136], ["N", 1.0, 0.3333, 0.2136], ["H", 0.3333, 1.0, 0.2334], ["H", 0.1667, 0.1667, 0.2334], ["H", 0.3333, 0.5, 0.2334], ["H", 0.5, 0.8333, 0.2334], ["H", 0.6667, 0.6667, 0.2334], ["H", 0.6667, 0.1667, 0.2334], ["H", 0.8333, 0.5, 0.2334], ["H", 0.0, 0.8333, 0.2334], ["H", 1.0, 0.3333, 0.2334], ["La", 0.7411, 0.9414, 0.7055], ["O", 0.4207, 0.2758, 0.8045], ["O", 0.6575, 0.3756, 0.9052], ["O", 0.5857, 0.5334, 0.5794], ["Ca", 0.0899, 0.1611, 0.7253], ["Ca", 0.7304, 0.1171, 0.6033], ["O", 0.7512, 0.2511, 0.8024], ["O", 0.7146, 0.8775, 0.9631], ["La", 0.7428, 0.9356, 0.8817], ["O", 0.9285, 0.2145, 0.5775], ["O", 0.6896, 0.0592, 0.9138], ["O", 0.7122, 0.2678, 0.7473], ["La", 0.6149, 0.1995, 0.662], ["O", 0.4414, 0.1073, 0.691], ["Ca", 0.1944, 0.5028, 0.9407], ["O", 0.8984, 0.5162, 0.8557], ["O", 0.623, 0.2514, 0.5778], ["O", 0.1425, 0.6585, 0.6239], ["O", 0.7836, 0.6371, 0.8039], ["Ca", 0.2686, 0.8694, 0.9364], ["O", 0.7463, 0.7602, 0.6833], ["O", 0.7844, 0.4812, 0.683], ["O", 0.9667, 0.0522, 0.9106], ["O", 0.3028, 0.7019, 0.9104], ["La", 0.978, 0.0428, 0.827], ["O", 0.27, 0.2964, 0.7537], ["O", 0.8602, 0.0113, 0.6276], ["Ca", 0.3773, 0.7746, 0.6099], ["O", 0.1846, 0.1578, 0.8564], ["Ca", 0.9348, 0.8935, 0.6577], ["La", 0.8869, 0.8274, 0.9419], ["O", 0.7906, 0.6256, 0.9651], ["O", 0.2653, 0.8821, 0.5787], ["O", 0.5151, 0.4924, 0.8571], ["La", 0.8754, 0.691, 0.7151], ["O", 0.8293, 0.6784, 0.6276], ["La", 0.112, 0.6309, 0.8813], ["Ca", 0.2063, 0.1783, 0.9391], ["O", 0.0882, 0.2768, 0.8058], ["O", 0.0037, 0.0306, 0.9642], ["O", 0.0471, 0.4282, 0.6811], ["O", 0.2986, 0.3669, 0.9055], ["O", 0.5229, 0.0399, 0.6268], ["La", 0.9483, 0.365, 0.8302], ["Ca", 0.2287, 0.0207, 0.6725], ["Ca", 0.0648, 0.1197, 0.6011], ["O", 0.1796, 0.4775, 0.8603], ["O", 0.4055, 0.5393, 0.7957], ["Ca", 0.819, 0.4753, 0.7724], ["O", 0.6323, 0.9756, 0.738], ["O", 0.9607, 0.3533, 0.9129], ["O", 0.1531, 0.3318, 0.6212], ["O", 0.0496, 0.8005, 0.6788], ["O", 0.909, 0.9386, 0.7337], ["O", 0.0593, 0.1001, 0.6819], ["Ca", 0.8426, 0.8121, 0.772], ["La", 0.8869, 0.1564, 0.9428], ["La", 0.0671, 0.7977, 0.6059], ["La", 0.9922, 0.24, 0.6575], ["Ca", 0.6609, 0.5599, 0.6611], ["O", 0.471, 0.9776, 0.9611], ["La", 0.8565, 0.4929, 0.9393], ["O", 0.1468, 0.811, 0.8558], ["O", 0.0219, 0.4981, 0.9644], ["La", 0.7509, 0.5921, 0.8786], ["O", 0.0284, 0.5315, 0.7976], ["O", 0.2882, 0.589, 0.58], ["La", 0.8819, 0.3669, 0.7145], ["O", 0.1034, 0.8223, 0.9628], ["O", 0.9521, 0.914, 0.5779], ["Ca", 0.5056, 0.0862, 0.7346], ["Ca", 0.3126, 0.3662, 0.8289], ["O", 0.5539, 0.7814, 0.8555], ["La", 0.4141, 0.2471, 0.8814], ["Ca", 0.3933, 0.109, 0.6039], ["Ca", 0.7434, 0.2463, 0.8857], ["O", 0.3624, 0.6655, 0.9637], ["O", 0.5055, 0.6646, 0.6245], ["Ca", 0.5243, 0.1788, 0.9406], ["O", 0.9865, 0.2691, 0.7452], ["O", 0.9568, 0.7055, 0.9059], ["Ca", 0.4979, 0.4394, 0.7704], ["O", 0.4075, 0.0515, 0.7738], ["O", 0.6374, 0.9026, 0.577], ["La", 0.5175, 0.1412, 0.8147], ["O", 0.8809, 0.1572, 0.857], ["O", 0.1344, 0.3096, 0.9623], ["O", 0.2908, 0.057, 0.9101], ["O", 0.5556, 0.1897, 0.8583], ["La", 0.008, 0.7205, 0.82], ["O", 0.9434, 0.5949, 0.5723], ["O", 0.8415, 0.3349, 0.6256], ["La", 0.7338, 0.4466, 0.6046], ["Ca", 0.0637, 0.4497, 0.6015], ["La", 0.7809, 0.1179, 0.7698], ["Ca", 0.2498, 0.1119, 0.7791], ["La", 0.6139, 0.7007, 0.821], ["O", 0.3698, 0.1952, 0.9641], ["Ca", 0.0132, 0.5927, 0.6622], ["O", 0.6623, 0.7219, 0.9044], ["O", 0.8701, 0.8378, 0.8549], ["La", 0.1753, 0.4309, 0.7729], ["La", 0.7204, 0.7965, 0.6055], ["La", 0.4169, 0.5931, 0.8855], ["O", 0.712, 0.5979, 0.7498], ["Ca", 0.5302, 0.8318, 0.9403], ["O", 0.959, 0.5684, 0.7368], ["O", 0.7683, 0.9253, 0.7987], ["O", 0.7072, 0.3067, 0.9647], ["O", 0.3028, 0.2191, 0.5791], ["Ca", 0.0897, 0.9408, 0.8821], ["O", 0.5403, 0.3621, 0.6324], ["O", 0.774, 0.1469, 0.6835], ["Ca", 0.0851, 0.2683, 0.8846], ["O", 0.1727, 0.0101, 0.6278], ["O", 0.051, 0.9299, 0.7969], ["La", 0.3866, 0.4422, 0.6086]]}, "structure_after_r2scan": {"lattice_angstrom": [[9.567, 5.524, 0.0], [-9.567, 5.524, 0.0], [0.0, 0.0, 51.629]], "sites_fractional": [["Ga", 0.9956, 0.511, 0.5446], ["Ga", 0.1883, 0.8415, 0.5448], ["Ga", 0.9904, 0.9822, 0.5446], ["Ga", 0.1648, 0.3322, 0.5394], ["Ga", 0.3263, 0.6524, 0.5471], ["Ga", 0.33, 0.1782, 0.5455], ["Ga", 0.5178, 0.5052, 0.5454], ["Ga", 0.6626, 0.8473, 0.5442], ["Ga", 0.5019, 0.0005, 0.5398], ["Ga", 0.6558, 0.3151, 0.5443], ["Ga", 0.8353, 0.6682, 0.5386], ["Ga", 0.8531, 0.1724, 0.5449], ["N", 0.1701, 0.6675, 0.5319], ["N", 0.3414, 0.0151, 0.531], ["N", 0.1556, 0.1589, 0.5315], ["N", 0.3414, 0.4953, 0.5321], ["N", 0.4875, 0.8256, 0.5312], ["N", 0.5009, 0.3338, 0.5312], ["N", 0.6721, 0.6802, 0.5314], ["N", 0.8359, 0.0001, 0.5308], ["N", 0.6768, 0.1612, 0.5309], ["N", 0.8212, 0.4926, 0.5311], ["N", 0.0111, 0.8283, 0.5307], ["N", 0.0057, 0.3478, 0.5306], ["Ga", 0.1676, 0.6668, 0.4941], ["Ga", 0.3337, 0.0023, 0.4931], ["Ga", 0.1652, 0.1645, 0.4933], ["Ga", 0.3357, 0.5008, 0.4936], ["Ga", 0.4977, 0.831, 0.4932], ["Ga", 0.4999, 0.3333, 0.4937], ["Ga", 0.6661, 0.6686, 0.4931], ["Ga", 0.8338, 0.0002, 0.4935], ["Ga", 0.6691, 0.1666, 0.4931], ["Ga", 0.8317, 0.4976, 0.493], ["Ga", 0.003, 0.834, 0.4929], ["Ga", 0.9998, 0.3353, 0.4929], ["N", 0.0, 0.5, 0.4807], ["N", 0.1667, 0.8333, 0.4807], ["N", 0.0, 0.0, 0.4807], ["N", 0.1667, 0.3333, 0.4807], ["N", 0.3333, 0.6667, 0.4807], ["N", 0.3333, 0.1667, 0.4807], ["N", 0.5, 0.5, 0.4807], ["N", 0.6667, 0.8333, 0.4807], ["N", 0.5, 0.0, 0.4807], ["N", 0.6667, 0.3333, 0.4807], ["N", 0.8333, 0.6667, 0.4807], ["N", 0.8333, 0.1667, 0.4807], ["Ga", 0.0, 0.5, 0.4428], ["Ga", 0.1667, 0.8333, 0.4428], ["Ga", 0.0, 0.0, 0.4428], ["Ga", 0.1667, 0.3333, 0.4428], ["Ga", 0.3333, 0.6667, 0.4428], ["Ga", 0.3333, 0.1667, 0.4428], ["Ga", 0.5, 0.5, 0.4428], ["Ga", 0.6667, 0.8333, 0.4428], ["Ga", 0.5, 0.0, 0.4428], ["Ga", 0.6667, 0.3333, 0.4428], ["Ga", 0.8333, 0.6667, 0.4428], ["Ga", 0.8333, 0.1667, 0.4428], ["N", 0.1667, 0.6667, 0.4304], ["N", 0.3333, 1.0, 0.4304], ["N", 0.1667, 0.1667, 0.4304], ["N", 0.3333, 0.5, 0.4304], ["N", 0.5, 0.8333, 0.4304], ["N", 0.5, 0.3333, 0.4304], ["N", 0.6667, 0.6667, 0.4304], ["N", 0.8333, 1.0, 0.4304], ["N", 0.6667, 0.1667, 0.4304], ["N", 0.8333, 0.5, 0.4304], ["N", 0.0, 0.8333, 0.4304], ["N", 1.0, 0.3333, 0.4304], ["Ga", 0.1667, 0.6667, 0.3925], ["Ga", 0.3333, 1.0, 0.3925], ["Ga", 0.1667, 0.1667, 0.3925], ["Ga", 0.3333, 0.5, 0.3925], ["Ga", 0.5, 0.8333, 0.3925], ["Ga", 0.5, 0.3333, 0.3925], ["Ga", 0.6667, 0.6667, 0.3925], ["Ga", 0.8333, 1.0, 0.3925], ["Ga", 0.6667, 0.1667, 0.3925], ["Ga", 0.8333, 0.5, 0.3925], ["Ga", 0.0, 0.8333, 0.3925], ["Ga", 1.0, 0.3333, 0.3925], ["N", 0.0, 0.5, 0.3801], ["N", 0.1667, 0.8333, 0.3801], ["N", 0.0, 0.0, 0.3801], ["N", 0.1667, 0.3333, 0.3801], ["N", 0.3333, 0.6667, 0.3801], ["N", 0.3333, 0.1667, 0.3801], ["N", 0.5, 0.5, 0.3801], ["N", 0.6667, 0.8333, 0.3801], ["N", 0.5, 0.0, 0.3801], ["N", 0.6667, 0.3333, 0.3801], ["N", 0.8333, 0.6667, 0.3801], ["N", 0.8333, 0.1667, 0.3801], ["Ga", 0.0, 0.5, 0.3422], ["Ga", 0.1667, 0.8333, 0.3422], ["Ga", 0.0, 0.0, 0.3422], ["Ga", 0.1667, 0.3333, 0.3422], ["Ga", 0.3333, 0.6667, 0.3422], ["Ga", 0.3333, 0.1667, 0.3422], ["Ga", 0.5, 0.5, 0.3422], ["Ga", 0.6667, 0.8333, 0.3422], ["Ga", 0.5, 0.0, 0.3422], ["Ga", 0.6667, 0.3333, 0.3422], ["Ga", 0.8333, 0.6667, 0.3422], ["Ga", 0.8333, 0.1667, 0.3422], ["N", 0.1667, 0.6667, 0.3298], ["N", 0.3333, 1.0, 0.3298], ["N", 0.1667, 0.1667, 0.3298], ["N", 0.3333, 0.5, 0.3298], ["N", 0.5, 0.8333, 0.3298], ["N", 0.5, 0.3333, 0.3298], ["N", 0.6667, 0.6667, 0.3298], ["N", 0.8333, 1.0, 0.3298], ["N", 0.6667, 0.1667, 0.3298], ["N", 0.8333, 0.5, 0.3298], ["N", 0.0, 0.8333, 0.3298], ["N", 1.0, 0.3333, 0.3298], ["H", 0.3333, 1.0, 0.3101], ["H", 0.1667, 0.1667, 0.3101], ["H", 0.3333, 0.5, 0.3101], ["H", 0.5, 0.8333, 0.3101], ["H", 0.6667, 0.6667, 0.3101], ["H", 0.6667, 0.1667, 0.3101], ["H", 0.8333, 0.5, 0.3101], ["H", 0.0, 0.8333, 0.3101], ["H", 1.0, 0.3333, 0.3101], ["Ga", 0.0027, 0.4988, 0.9989], ["Ga", 0.1538, 0.8206, 0.9975], ["Ga", 0.0064, 0.0015, 0.999], ["Ga", 0.1615, 0.327, 0.9981], ["Ga", 0.338, 0.6661, 0.9992], ["Ga", 0.3342, 0.1653, 0.9979], ["Ga", 0.499, 0.4998, 0.0053], ["Ga", 0.6688, 0.8424, 0.9987], ["Ga", 0.4883, 0.9933, 0.997], ["Ga", 0.674, 0.3348, 0.9978], ["Ga", 0.8299, 0.6687, 0.9996], ["Ga", 0.8302, 0.1629, 0.0086], ["N", 0.169, 0.6629, 0.012], ["N", 0.3245, 0.9935, 0.0111], ["N", 0.1706, 0.1681, 0.0122], ["N", 0.3287, 0.4934, 0.0125], ["N", 0.5013, 0.8368, 0.0121], ["N", 0.506, 0.3343, 0.0115], ["N", 0.6632, 0.6713, 0.0123], ["N", 0.8386, 0.9999, 0.0135], ["N", 0.6598, 0.1615, 0.0117], ["N", 0.8358, 0.5025, 0.0116], ["N", 0.9957, 0.8316, 0.0125], ["N", 0.9987, 0.3315, 0.0132], ["Ga", 0.1672, 0.6671, 0.0494], ["Ga", 0.3312, 0.9982, 0.0489], ["Ga", 0.1675, 0.167, 0.0495], ["Ga", 0.3311, 0.4993, 0.0504], ["Ga", 0.5001, 0.8344, 0.0495], ["Ga", 0.5003, 0.3316, 0.05], ["Ga", 0.6678, 0.6688, 0.0504], ["Ga", 0.8346, 0.9975, 0.0511], ["Ga", 0.6623, 0.1654, 0.0504], ["Ga", 0.8341, 0.5007, 0.0494], ["Ga", 0.0004, 0.8334, 0.0497], ["Ga", 0.0026, 0.3359, 0.0509], ["N", 0.0, 0.5, 0.0627], ["N", 0.1667, 0.8333, 0.0627], ["N", 0.0, 0.0, 0.0627], ["N", 0.1667, 0.3333, 0.0627], ["N", 0.3333, 0.6667, 0.0627], ["N", 0.3333, 0.1667, 0.0627], ["N", 0.5, 0.5, 0.0627], ["N", 0.6667, 0.8333, 0.0627], ["N", 0.5, 0.0, 0.0627], ["N", 0.6667, 0.3333, 0.0627], ["N", 0.8333, 0.6667, 0.0627], ["N", 0.8333, 0.1667, 0.0627], ["Ga", 0.0, 0.5, 0.1006], ["Ga", 0.1667, 0.8333, 0.1006], ["Ga", 0.0, 0.0, 0.1006], ["Ga", 0.1667, 0.3333, 0.1006], ["Ga", 0.3333, 0.6667, 0.1006], ["Ga", 0.3333, 0.1667, 0.1006], ["Ga", 0.5, 0.5, 0.1006], ["Ga", 0.6667, 0.8333, 0.1006], ["Ga", 0.5, 0.0, 0.1006], ["Ga", 0.6667, 0.3333, 0.1006], ["Ga", 0.8333, 0.6667, 0.1006], ["Ga", 0.8333, 0.1667, 0.1006], ["N", 0.1667, 0.6667, 0.113], ["N", 0.3333, 1.0, 0.113], ["N", 0.1667, 0.1667, 0.113], ["N", 0.3333, 0.5, 0.113], ["N", 0.5, 0.8333, 0.113], ["N", 0.5, 0.3333, 0.113], ["N", 0.6667, 0.6667, 0.113], ["N", 0.8333, 1.0, 0.113], ["N", 0.6667, 0.1667, 0.113], ["N", 0.8333, 0.5, 0.113], ["N", 0.0, 0.8333, 0.113], ["N", 1.0, 0.3333, 0.113], ["Ga", 0.1667, 0.6667, 0.1509], ["Ga", 0.3333, 1.0, 0.1509], ["Ga", 0.1667, 0.1667, 0.1509], ["Ga", 0.3333, 0.5, 0.1509], ["Ga", 0.5, 0.8333, 0.1509], ["Ga", 0.5, 0.3333, 0.1509], ["Ga", 0.6667, 0.6667, 0.1509], ["Ga", 0.8333, 1.0, 0.1509], ["Ga", 0.6667, 0.1667, 0.1509], ["Ga", 0.8333, 0.5, 0.1509], ["Ga", 0.0, 0.8333, 0.1509], ["Ga", 1.0, 0.3333, 0.1509], ["N", 0.0, 0.5, 0.1633], ["N", 0.1667, 0.8333, 0.1633], ["N", 0.0, 0.0, 0.1633], ["N", 0.1667, 0.3333, 0.1633], ["N", 0.3333, 0.6667, 0.1633], ["N", 0.3333, 0.1667, 0.1633], ["N", 0.5, 0.5, 0.1633], ["N", 0.6667, 0.8333, 0.1633], ["N", 0.5, 0.0, 0.1633], ["N", 0.6667, 0.3333, 0.1633], ["N", 0.8333, 0.6667, 0.1633], ["N", 0.8333, 0.1667, 0.1633], ["Ga", 0.0, 0.5, 0.2012], ["Ga", 0.1667, 0.8333, 0.2012], ["Ga", 0.0, 0.0, 0.2012], ["Ga", 0.1667, 0.3333, 0.2012], ["Ga", 0.3333, 0.6667, 0.2012], ["Ga", 0.3333, 0.1667, 0.2012], ["Ga", 0.5, 0.5, 0.2012], ["Ga", 0.6667, 0.8333, 0.2012], ["Ga", 0.5, 0.0, 0.2012], ["Ga", 0.6667, 0.3333, 0.2012], ["Ga", 0.8333, 0.6667, 0.2012], ["Ga", 0.8333, 0.1667, 0.2012], ["N", 0.1667, 0.6667, 0.2136], ["N", 0.3333, 1.0, 0.2136], ["N", 0.1667, 0.1667, 0.2136], ["N", 0.3333, 0.5, 0.2136], ["N", 0.5, 0.8333, 0.2136], ["N", 0.5, 0.3333, 0.2136], ["N", 0.6667, 0.6667, 0.2136], ["N", 0.8333, 1.0, 0.2136], ["N", 0.6667, 0.1667, 0.2136], ["N", 0.8333, 0.5, 0.2136], ["N", 0.0, 0.8333, 0.2136], ["N", 1.0, 0.3333, 0.2136], ["H", 0.3333, 1.0, 0.2334], ["H", 0.1667, 0.1667, 0.2334], ["H", 0.3333, 0.5, 0.2334], ["H", 0.5, 0.8333, 0.2334], ["H", 0.6667, 0.6667, 0.2334], ["H", 0.6667, 0.1667, 0.2334], ["H", 0.8333, 0.5, 0.2334], ["H", 0.0, 0.8333, 0.2334], ["H", 1.0, 0.3333, 0.2334], ["La", 0.7309, 0.9354, 0.7069], ["O", 0.4184, 0.3003, 0.8042], ["O", 0.6644, 0.43, 0.9027], ["O", 0.5913, 0.5334, 0.5788], ["Ca", 0.0815, 0.1635, 0.726], ["Ca", 0.7371, 0.1035, 0.6041], ["O", 0.7532, 0.2743, 0.8014], ["O", 0.7051, 0.902, 0.9649], ["La", 0.7294, 0.9809, 0.8821], ["O", 0.9335, 0.2034, 0.5771], ["O", 0.6864, 0.1247, 0.9142], ["O", 0.7009, 0.27, 0.7458], ["La", 0.6086, 0.1824, 0.6614], ["O", 0.439, 0.1009, 0.6905], ["Ca", 0.199, 0.5162, 0.941], ["O", 0.8903, 0.5208, 0.8573], ["O", 0.6167, 0.2426, 0.5777], ["O", 0.1564, 0.6611, 0.6269], ["O", 0.7915, 0.685, 0.8156], ["Ca", 0.2566, 0.8993, 0.9371], ["O", 0.7421, 0.7526, 0.6844], ["O", 0.7907, 0.4877, 0.6836], ["O", 0.953, 0.0953, 0.9135], ["O", 0.2945, 0.7245, 0.9129], ["La", 0.9724, 0.0592, 0.8284], ["O", 0.2637, 0.3046, 0.7528], ["O", 0.8602, 0.9996, 0.6269], ["Ca", 0.3892, 0.7712, 0.6126], ["O", 0.1831, 0.1868, 0.8574], ["Ca", 0.9305, 0.8884, 0.6589], ["La", 0.8465, 0.8529, 0.9378], ["O", 0.7898, 0.6593, 0.9649], ["O", 0.2651, 0.8804, 0.5782], ["O", 0.5085, 0.5233, 0.8569], ["La", 0.874, 0.6937, 0.7163], ["O", 0.8351, 0.6699, 0.6276], ["La", 0.1038, 0.6441, 0.8827], ["Ca", 0.1926, 0.187, 0.9393], ["O", 0.0853, 0.2933, 0.806], ["O", 0.0171, 0.0094, 0.964], ["O", 0.0489, 0.4247, 0.6812], ["O", 0.2916, 0.3989, 0.907], ["O", 0.5215, 0.0227, 0.6259], ["La", 0.954, 0.3865, 0.8296], ["Ca", 0.2253, 0.0205, 0.6732], ["Ca", 0.0673, 0.1109, 0.6019], ["O", 0.177, 0.5037, 0.8602], ["O", 0.3938, 0.5553, 0.7942], ["Ca", 0.8179, 0.4715, 0.7708], ["O", 0.6192, 0.9727, 0.7384], ["O", 0.9712, 0.4058, 0.9109], ["O", 0.1599, 0.3242, 0.6216], ["O", 0.0507, 0.8032, 0.6808], ["O", 0.8984, 0.9374, 0.7343], ["O", 0.0597, 0.0981, 0.6821], ["Ca", 0.8405, 0.8264, 0.7746], ["La", 0.8798, 0.2184, 0.9418], ["La", 0.0716, 0.7857, 0.6068], ["La", 0.994, 0.2379, 0.6579], ["Ca", 0.6623, 0.556, 0.6612], ["O", 0.4637, 0.9854, 0.9615], ["La", 0.8708, 0.5421, 0.9405], ["O", 0.1222, 0.8213, 0.8555], ["O", 0.9973, 0.4659, 0.9641], ["La", 0.7642, 0.6296, 0.8724], ["O", 0.0318, 0.5477, 0.7952], ["O", 0.2982, 0.5903, 0.5808], ["La", 0.8725, 0.3611, 0.7135], ["O", 0.0998, 0.7669, 0.9641], ["O", 0.9543, 0.9061, 0.5777], ["Ca", 0.4943, 0.0851, 0.7353], ["Ca", 0.3054, 0.3879, 0.8289], ["O", 0.5472, 0.8118, 0.8553], ["La", 0.4164, 0.2856, 0.8828], ["Ca", 0.3946, 0.101, 0.6037], ["Ca", 0.7492, 0.3042, 0.8835], ["O", 0.3726, 0.6576, 0.9655], ["O", 0.5147, 0.6544, 0.6261], ["Ca", 0.5279, 0.1884, 0.9389], ["O", 0.9731, 0.2664, 0.745], ["O", 0.948, 0.7334, 0.906], ["Ca", 0.4881, 0.4536, 0.7698], ["O", 0.4077, 0.067, 0.7754], ["O", 0.6387, 0.8944, 0.5776], ["La", 0.5223, 0.1749, 0.8151], ["O", 0.8827, 0.187, 0.8566], ["O", 0.1315, 0.3152, 0.9634], ["O", 0.2857, 0.0847, 0.9095], ["O", 0.5496, 0.219, 0.8586], ["La", 0.0233, 0.7438, 0.8171], ["O", 0.9648, 0.5461, 0.5784], ["O", 0.8398, 0.3175, 0.6265], ["La", 0.7419, 0.4345, 0.6053], ["Ca", 0.073, 0.4521, 0.603], ["La", 0.7695, 0.1232, 0.7703], ["Ca", 0.249, 0.1291, 0.7797], ["La", 0.5957, 0.7246, 0.8208], ["O", 0.3564, 0.1825, 0.9633], ["Ca", 0.0247, 0.5995, 0.665], ["O", 0.6379, 0.7764, 0.9086], ["O", 0.8701, 0.8931, 0.8621], ["La", 0.1672, 0.4454, 0.772], ["La", 0.7247, 0.784, 0.6049], ["La", 0.4165, 0.6246, 0.8859], ["O", 0.7218, 0.6069, 0.7554], ["Ca", 0.5138, 0.8353, 0.9411], ["O", 0.957, 0.5658, 0.7353], ["O", 0.7626, 0.9443, 0.7992], ["O", 0.7051, 0.3262, 0.9631], ["O", 0.304, 0.2147, 0.5794], ["Ca", 0.0903, 0.9675, 0.8819], ["O", 0.5422, 0.3507, 0.6322], ["O", 0.7726, 0.1396, 0.6828], ["Ca", 0.0836, 0.2944, 0.8846], ["O", 0.1732, 0.9991, 0.628], ["O", 0.0515, 0.9487, 0.7967], ["La", 0.3919, 0.4338, 0.6092]]}, "definitions": "The barrier for holes is the channel's valence edge less the insulator's, and that for electrons is the insulator's conduction edge less the channel's. By our own rule, the glass's valence edge passes over one filled level for every 20 anions, which in oxides usually puts it 0.2 to 0.7 eV under the highest, and with nitrogen can put it further. Its conduction edge passes over up to as many empty levels that are spread over fewer than ten atoms.", "run_times": ["r²SCAN and HSE06 on the channel's crystal (4 atoms): 11 s on 16 vCPUs (Intel Xeon).", "melt, quench and vibrations of the glass with PET-MAD, 6 runs (99 atoms): 1,906 to 2,664 s each on 4 vCPUs (AMD EPYC).", "r²SCAN relaxation of the glass in the DFT code, 6 runs (99 atoms): 201 to 595 s each on 16 vCPUs (AMD EPYC).", "levels of the glass in the DFT code, once with HSE06 and twice with dielectric-dependent PBE0, 6 runs (99 atoms): 333 to 953 s each on 16 vCPUs (AMD EPYC, Intel Xeon).", "melt and quench of the insulator on the channel with PET-MAD, 10 runs (285 atoms): 724 to 1,442 s each on 16 vCPUs (AMD EPYC, Intel Xeon).", "r²SCAN relaxation of the stack in the DFT code, 10 runs (375 atoms): 746 to 1,560 s each on 16 vCPUs (AMD EPYC, Intel Xeon)."]}